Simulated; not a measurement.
{"formula": "Ba2SnS4", "space_group": "P2_1/c", "property": "surface energy and band edges", "of": {"face": "(1 1 0)", "termination": "Ba, with S at 0.39 Å beneath it as cut"}, "method": {"name": "r²SCAN+rVV10 on a slab, with HSE06 for the band edges that are marked so", "program": "dft", "known_error": "In our tests on ten faces, ionisation energies were on average 0.4 eV off in HSE06 and 0.8 in r²SCAN, and up to 1.1 and 1.7 too low (MgO), and seven faces' affinities 0.3 and 0.4 eV off on average, and up to 0.9 and 1.2; the surface energy is untested."}, "notes": ["The cut breaks 12.9 Ba–S (3.07 to 3.72 Å) bonds per nm², for the two new faces together.", "The slab is bare and stoichiometric. A learned potential (PET-OMat) chose its cut and starting positions, from which r²SCAN+rVV10 relaxed it, with its middle held. A reconstruction may have been missed.", "The values leave out spin–orbit coupling.", "The remaining notes are on the crystal's structure and ground state.", "The gap in r²SCAN+rVV10 is typically 20 to 30% too narrow, by our tests."], "structure": {"cell": {"a": 8.543, "b": 8.488, "c": 11.998, "beta": 112.59}, "sites": [["Ba", "4e", 0.0434, 0.2018, 0.3519], ["Ba", "4e", 0.4289, 0.1264, 0.1653], ["Sn", "4e", 0.2991, 0.6871, 0.9901], ["S", "4e", 0.0885, 0.6142, 0.4422], ["S", "4e", 0.2425, 0.0167, 0.6089], ["S", "4e", 0.2711, 0.5979, 0.7944], ["S", "4e", 0.4291, 0.1931, 0.9026]], "relaxed_in": "r²SCAN+rVV10", "starting_structure": "a calculated one from the Materials Project", "slab": {"atoms": 84, "thickness_A": 17.3, "surface_cell": {"a": 12.0, "b": 12.04, "gamma": 105.8}}}, "values": {"surface_energy_J_per_m2": 0.41, "ionisation_energy_eV": 4.52, "electron_affinity_eV": 2.09, "ionisation_energy_hse06_eV": 4.86, "electron_affinity_hse06_eV": 1.83, "gap_at_face_eV": 2.42, "tensile_surface_stress_averaged_over_directions_N_per_m": 0.3, "outer_atoms_move_out_from_slab_middle_A": {"Ba": -0.34}}, "ground_state": {"method": "r²SCAN+rVV10", "program": "dft", "energy_above_hull_meV_per_atom": 0, "magnetic_order": "none"}, "run_times": {"this_property": ["The learned potential PET-OMat, first guess at the structure, which DFT may not use (28 atoms): 10 s on 4 vCPUs (AMD EPYC).", "The learned potential PET-OMat, screening and relaxations of candidate slabs, 3 runs (at most 128 atoms): from 68 s (1 face) to 12 min (15 faces) on 16 vCPUs (AMD EPYC), summing to 15 min.", "r²SCAN+rVV10 relaxation in a fixed cell, 6 runs (4 k-points, cell with vacuum): from 40 s (56 atoms, 5 steps) to 77 s (84 atoms, 6 steps) on 16 vCPUs (AMD EPYC), summing to 6.0 min.", "r²SCAN+rVV10 single point, 12 runs: from 9 s (28 atoms, 18 k-points) to 51 s (84 atoms, 4 k-points, cell with vacuum) on 16 vCPUs (AMD EPYC), summing to 5.0 min.", "r²SCAN+rVV10 single point with band energies, 5 runs: from 9 s (28 atoms, 12 k-points, bands at 1 k-point) to 2.1 min (84 atoms, 4 k-points, bands at 14 k-points, cell with vacuum) on 16 vCPUs (AMD EPYC), summing to 6.3 min.", "HSE06 single point (28 atoms, 12 k-points): 24 s on 32 vCPUs (AMD EPYC).", "HSE06 single point, 3 runs (56 atoms, cell with vacuum): from 79 s (2 k-points) to 2.3 min (4 k-points) on 16 vCPUs (AMD EPYC), summing to 5.8 min.", "Together these used 10 vCPU-hours.", "These runs were for 3 cuts of its faces together."]}}